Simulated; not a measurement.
{"formula": "Sr2VO4Cl", "space_group": "Pbcm", "property": "dielectric response", "method": {"name": "r²SCAN perturbation theory, at 0 K", "program": "dft", "known_error": "In our tests against measurements, in r²SCAN, electronic permittivities under 5, in transition metals' compounds, were typically 10% off (4 crystals), and static ones under 20 were 4% off (85, mostly measured at room temperature)."}, "notes": ["The indices and the reflectance, at normal incidence, hold well below the gap and above the vibrations, and the polarisability is by Clausius and Mossotti's relation. A single permittivity is a mean over directions, and the single index and the reflectance follow from the mean electronic permittivity. The principal indices are listed lowest first, and the birefringence is their spread.", "Tensors have x along a and y in the plane of a and b, and a Born tensor is that of the atom at its site's listed position, with a row for each direction of the field. An element's sites are numbered in the structure's order.", "The listed frequencies are harmonic, at Γ and transverse, with each degenerate set given once. Stability away from Γ wasn't calculated.", "The remaining notes are on the crystal's structure and ground state.", "In our tests on thirteen oxides of pentavalent V, the gap in r²SCAN was from 13% narrower than the measured one to 30% wider, and more often wider."], "structure": {"cell": {"a": 6.554, "b": 7.505, "c": 11.493}, "sites": [["Sr", "4c", 0.1242, 0.25, 0], ["Sr", "4d", 0.364, 0.5335, 0.25], ["V", "4c", 0.6272, 0.25, 0], ["O", "8e", 0.2168, 0.5738, 0.0293], ["O", "8e", 0.4716, 0.2259, 0.619], ["Cl", "4d", 0.0121, 0.8118, 0.25]], "relaxed_in": "r²SCAN", "starting_structure": "a calculated one from the Materials Project"}, "values": {"static_permittivity": 8.52, "electronic_permittivity": 3.14, "ionic_permittivity": 5.38, "refractive_index": 1.77, "principal_refractive_indices": [1.752, 1.781, 1.781], "birefringence": 0.029, "reflectance_below_the_gap": 0.077, "electronic_polarisability_Å3_per_formula_unit": 14.0, "static_permittivity_tensor": [[8.12, 0, 0], [0, 8.71, 0], [0, 0, 8.72]], "electronic_permittivity_tensor": [[3.17, 0, 0], [0, 3.07, 0], [0, 0, 3.17]], "born_charges_e": [{"site": "Sr1", "mean": 2.6, "tensor": [[3.11, 0, 0], [0, 2.61, 0.27], [0, 0.11, 2.06]]}, {"site": "Sr2", "mean": 2.55, "tensor": [[2.01, -0.53, 0], [-0.18, 2.57, 0], [0, 0, 3.08]]}, {"site": "V", "mean": 3.25, "tensor": [[3.42, 0, 0], [0, 3.02, -0.23], [0, -0.41, 3.32]]}, {"site": "O1", "mean": -1.79, "tensor": [[-1.85, -0.75, 0.13], [-0.93, -2.42, 0.31], [0.25, 0.38, -1.12]]}, {"site": "O2", "mean": -1.8, "tensor": [[-1.79, -0.28, 0.81], [-0.34, -1.18, 0.2], [0.82, 0.19, -2.43]]}, {"site": "Cl", "mean": -1.21, "tensor": [[-1.27, 0.29, 0], [0.3, -1.01, 0], [0, 0, -1.36]]}], "infrared_active_frequencies_cm-1": [47, 69, 100, 102, 108, 110, 119, 124, 143, 160, 163, 165, 174, 181, 189, 194, 200, 206, 211, 221, 254, 263, 325, 336, 359, 400, 401, 403, 423, 800, 815, 823, 845, 865, 896], "permittivity_that_each_adds": [0.65, 0.09, 0.0, 0.18, 0.01, 0.02, 0.07, 0.04, 0.46, 0.26, 0.06, 0.8, 0.09, 0.7, 0.06, 0.03, 0.1, 0.74, 0.19, 0.14, 0.03, 0.0, 0.01, 0.06, 0.0, 0.01, 0.01, 0.02, 0.02, 0.1, 0.18, 0.08, 0.11, 0.04, 0.0], "other_optical_frequencies_cm-1": [51, 66, 73, 73, 83, 93, 93, 97, 105, 110, 117, 127, 130, 131, 137, 147, 149, 161, 164, 167, 168, 176, 182, 182, 185, 190, 190, 198, 205, 206, 217, 227, 229, 234, 244, 325, 328, 342, 350, 356, 371, 377, 379, 411, 419, 427, 432, 436, 800, 821, 826, 831, 840, 854, 858, 862, 866, 867], "highest_polar_longitudinal_frequency_cm-1": 916}, "ground_state": {"method": "r²SCAN", "program": "dft", "energy_above_hull_meV_per_atom": 0, "magnetic_order": "none"}, "notes_on_the_results": {"notes": ["Of the 5.38 that the ions add to the mean permittivity, 0.80 comes from the vibration at 165 cm⁻¹ (kinetic energy 43% Sr, 26% O and 22% V), 0.74 from that at 206 cm⁻¹ (40% Sr, 40% O and 17% V) and 0.70 from that at 181 cm⁻¹ (36% V, 33% Sr and 31% O). The lowest vibration that adds 0.1 or more is at 47 cm⁻¹ (83% Cl and 13% Sr), and adds 0.65. The polar vibrations' mean frequency, weighted by what each adds and taken over inverse squares, is 107 cm⁻¹.", "The lowest optical vibration's kinetic energy is 83% Cl and 13% Sr, and the highest one's 67% O and 33% V.", "The structure's symmetry forbids piezoelectricity."]}, "run_times": {"this_property": ["r²SCAN DFPT Γ-point phonons, permittivity and Born charges with their ground state (32 atoms, 18 k-points, further k-points of its own for the field's response): 2.2 min on 16 vCPUs (Intel Xeon)."]}}